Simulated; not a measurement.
{"formula": "Fr2PdCl5", "space_group": "P4/mmm", "property": "refractive index and optical absorption", "method": {"name": "r²SCAN+rVV10 by independent particles, moved to HSE06's gap, without excitons, local fields, phonons or spin–orbit coupling", "program": "dft", "known_error": "We have no test on magnets, and in our tests on 54 other crystals with direct gaps over 1.2 eV, it missed the refractive index measured below the gap by 3% on average."}, "notes": ["Spin–orbit coupling, which is left out, may change the gap and this spectrum.", "The onsets share the error of HSE06's gap. We have no test on such magnets, and in our tests on 44 magnetic insulators of 3d metals HSE06 missed the measured gap by 0.7 eV on average.", "The remaining notes are on the crystal's structure and ground state.", "Nearly all the compounds of Fr from which the hull is built are copies of like elements' compounds, so a missing competing phase is likelier than usual.", "r²SCAN+rVV10 can choose the wrong magnetic order, or give one to a crystal that really has none."], "caution": "Some of these results are doubtful; see the notes after them.", "structure": {"cell": {"a": 7.244, "c": 5.091}, "sites": [["Fr", "2e", 0, 0.5, 0.5], ["Pd", "1a", 0, 0, 0], ["Cl", "1b", 0, 0, 0.5], ["Cl", "4j", 0.2287, 0.2287, 0]], "relaxed_in": "r²SCAN+rVV10", "starting_structure": "a guess, made by putting other elements into another crystal's structure, with its cell estimated from like compounds, by learned potentials and a fit to DFT's volumes"}, "values": {"refractive_index_at_long_wavelengths": 2.65, "electronic_permittivity": 8.28, "refractive_index_at_589_nm": 1.46, "refractive_index_at_589_nm_by_polarisation": {"across c": 1.93, "along c": 0.53}, "birefringence_at_long_wavelengths": 2.367, "birefringence_at_589_nm": 1.393, "abbe_number": null, "onset_of_direct_absorption_at_1_per_μm_eV": 1.6, "onset_above_band_gap_eV": 0.02, "onset_of_direct_absorption_at_10_per_μm_eV": 1.6, "direct_absorption_at_589_nm_per_μm": null, "efficiency_of_an_ideal_solar_cell_0.5_μm_thick_by_direct_absorption_percent": 30.2}, "ground_state": {"method": "r²SCAN+rVV10", "program": "dft", "energy_above_hull_meV_per_atom": 0, "magnetic_order": "antiferromagnetic"}, "notes_on_the_results": {"notes": ["Every transition is moved up by 1.20 eV, which makes the least direct gap 1.60 eV, as in HSE06. That is also its band gap, to within 0.02 eV.", "The transition across r²SCAN+rVV10's least direct gap is allowed: its Kane energy 2|p|²/m is 3.16 eV, as a mean over polarisations (0.02 across c and 9.4 along c).", "Up to 9 eV, the mean ε₂, smoothed by 0.1 eV, has peaks of 41 at 1.6 eV, 2.2 at 4.1 eV and 4.5 at 5.4 eV.", "Light of 589 nm lies above the direct gap, so the index there is the real part of a complex one, which we haven't tested and which can change fast with the wavelength. The mean index doesn't rise from 656 nm to 486, where it is 1.71 and 1.37, so it has no Abbe number.", "The mean indices, the absorption, its onsets and the efficiency are from n and k averaged over the three principal polarisations, whose permittivities are the eigenvalues of the complex tensor. The electronic permittivity is the mean of those eigenvalues in the static limit, and so needn't be the mean index squared. At 589 nm the three polarisations have indices of 0.53, 1.93 and 1.93, and coefficients 4πk/λ of 106, 0.04 and 0.04 per μm. Where the polarisations differ much, a real film or powder can be far from their mean, depending on its grains' size and orientation. For the first polarisation, ε₁ is negative, and a flat face would reflect 92% of the light, so the coefficient says how fast light dies away inside the crystal, and not how much of a beam is absorbed. No mean absorption is given at that wavelength, since at least one polarisation both absorbs and has a negative ε₁, with a reflectance of over 90%, so its coefficient is no fair measure of its absorption. Strong transitions at lower photon energies push at least one polarisation's ε₁ near or below zero there. Local fields and those transitions' lifetimes would move and weaken that resonance, so the values at this wavelength are only rough.", "Sunlight (AM1.5G) offers 26.1 mA/cm² above the band gap of 1.58 eV, of which a film 500 nm thick on a mirror, with no reflection at its front, absorbs 25.5. With only the radiative loss of a perfect absorber with that gap, a film's efficiency would be 30.2%. That is as uncertain as the absorption near the edge.", "Part of the solar current comes from photon energies at which a polarisation has a negative ε₁, and a flat face would reflect over 90% of its light. Leaving those k out would lower the efficiency from 30.2 to 12.7%.", "The shift exceeds the gap that it corrects, so the strength of the absorption near the edge is uncertain. Where that absorption is strong, the index is uncertain too, even at long wavelengths. In a magnet one shift for all transitions is crude, and those within an ion's own shell, which colour many such crystals, are missing.", "The remaining notes are on the crystal's structure and ground state.", "In r²SCAN+rVV10, a gap as narrow as this crystal's is often half the real one, or less."]}, "run_times": {"this_property": ["HSE06 single point with band energies (16 atoms, 2×2×2 k-mesh, bands at 2 k-points, spin-polarised): 31 s on 32 vCPUs (Intel Xeon).", "r²SCAN+rVV10 single point with independent-particle optics, 2 runs (16 atoms, 192 k-points, spin-polarised): 36 s (1 k-point for the optics, 32 empty bands) and 36 min (102 empty bands, k·p interpolation between the k-points) on 16 vCPUs (AMD EPYC).", "Together these used 10 vCPU-hours."]}}